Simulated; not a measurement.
{"reaction": "SiMe(OMe)3 + HF → SiF(OMe)3 + CH4", "what": "Exchange of Me in trimethoxy(methyl)silane with HF, in the gas", "ligands": {"Me": "methyl", "OMe": "methoxo"}, "about": "Each species is calculated as one uncharged molecule in vacuum, in its lowest form found, whatever its form in a real solid, liquid or vapour. Molecules are chosen to fill series, and some have never been made.", "series": ["Exchange of X in Si(OMe)3X with HF, in the gas", "Exchange of Me in SiMeZ3 with HF, in the gas", "Exchange of Me in SiMe(OMe)3 with a co-reactant, in the gas"], "method": {"program": "The DFT code, in Gaussian basis sets, with all electrons and scalar relativity (X2C).", "structures": "Shapes, conformers and spins were searched with the learned potential OrbMol-v2. The lowest few of each spin were then relaxed in PBE0-D3(BJ), which also gave the harmonic vibrations. That used x2c-TZVPPall on C and H, and the energies' basis on other atoms.", "energies": "Single points on those structures, each with a search for lower electronic states, in x2c-TZVPPall (quadruple zeta from K on) with added diffuse functions, and with no counterpoise correction. Open shells are unrestricted, and so is a singlet where that lowers it. Each species has the spin that is lowest in ωB97M-V, which is the main method. ωB97M(2) is a double hybrid.", "CCSD(T)": "On restricted Hartree–Fock orbitals, in x2c-TZVPPall, plus MP2's change on going to x2c-QZVPPall with added diffuse functions. Hf to Hg instead have cc-pwCVTZ-PP and cc-pwCVQZ-PP, with core potentials. The valence is correlated, with any shells just under it, and the rest is frozen. It isn't extrapolated to a complete basis.", "thermal_terms": "An ideal gas at 1 bar, of rigid rotors with PBE0-D3(BJ)'s unscaled harmonic vibrations. The entropy of modes under about 100 cm⁻¹ is damped by Grimme's formula. Only one conformer counts, so entropies and free energies of floppy molecules are rough. All the methods share these terms, and the spin–orbit shift.", "charges_and_bond_orders": "Intrinsic charges and spin populations come from the DFT code's own form of intrinsic atomic orbitals, and bond orders are Wiberg–Mayer indices in similar orbitals.", "spin_orbit_coupling": "Only degenerate radicals' first-order lowering is counted, from their PBE0 orbitals, or for a free atom from the DFT code's built-in PBE atom."}, "check_against_measurements": "On 30 measured exchange enthalpies (nearly all the mean, per ligand, of replacing all of a centre's halides, methyls or hydrides with HF or water), ωB97M-V is off by a mean of 5 kJ/mol (11%), and passes the marks that were set beforehand. Its changes between like molecules are 19% off, and 58 of the 58 clear ones have the right sign. The other methods' mean errors are PBE0-D3(BJ) 15% on 32, r²SCAN-D4 10% on 32, ωB97M(2) 9.7%, CCSD(T) 7.6%. Cases that the two ωB97M functionals were probably fitted to don't count for those.", "check_of_the_search": "Of 139 random reactions that were searched again, with 2.5 times the effort and other random starts, 0 of 263 species and 2 of 32 saddles came out over 4 kJ/mol lower. The largest fall in a barrier was 41 kJ/mol (13%). The reaction enthalpies moved by a mean of 0.1 kJ/mol (0.04%). That leaves out 1 whose repeat hadn't ended.", "products_less_reactants": {"enthalpy_at_298_K_kJ_per_mol": {"ωB97M-V": -149.5, "PBE0-D3(BJ)": -141.5, "r²SCAN-D4": -155.5, "ωB97M(2)": -149.8, "CCSD(T)": -152.7}, "agreement": "The 5 values agree on its sign. They span 14 kJ/mol, or 9% of ωB97M-V's.", "its_parts_kJ_per_mol": {"ωB97M-V electronic energy": -152.9, "spin–orbit shift": 0.0, "PBE0-D3(BJ) zero-point energy": 5.0, "heating to 298 K": -1.6}, "PBE0-D3(BJ)_entropy_at_298_K_J_per_mol_K": -14, "ωB97M-V_Gibbs_energy_at_1_bar_kJ_per_mol": {"298 K": -145, "500 K": -142, "700 K": -138}, "D3(BJ)_dispersion's_part_of_PBE0's_value_kJ_per_mol": 6.8}, "barrier": {"path": "One step, in the reactant's spin, in which one molecule of the co-reactant binds to the centre, and passes a hydrogen to the leaving ligand's donor atom. No other mechanism was searched, and one may be faster. Any complex of the two reactants isn't calculated here. Where a Lewis acid meets a base such as NH3 or H2O, the barrier from their complex can be higher by 100 kJ/mol or more.", "search": "It's the lowest found in 40 tries with the learned potential OrbMol-v2, refined in PBE0-D3(BJ). Only the potential's own saddle, which lies close by, was followed downhill to both sides.", "check_against_measurements": "This kind of step is unchecked, as the check had no such case. A check on 9 measured activation energies (of β-hydride elimination from alkyls of B, Al and Ga, and of the decay of SiH4, Si2H6 and GeH4) missed its marks, as only 5 gave a saddle in PBE0. With ωB97M-V added for such saddles, 9 of the same cases give one, and ωB97M-V is off by a mean of 10 kJ/mol (6.3%), and most on Si2H6, whose saddle lies under its products. Its changes between like molecules are 83% off, and too few are clear for a verdict.", "from_the_separate_reactants_to_the_saddle_without_tunnelling": {"enthalpy_at_298_K_kJ_per_mol": {"ωB97M-V": 131.4, "PBE0-D3(BJ)": 128.3, "r²SCAN-D4": 114.4, "ωB97M(2)": 139.5, "CCSD(T)": 144.0}, "agreement": "The 5 values agree on its sign. They span 30 kJ/mol, or 23% of ωB97M-V's.", "its_parts_kJ_per_mol": {"ωB97M-V electronic energy": 137.2, "spin–orbit shift": 0.0, "PBE0-D3(BJ) zero-point energy": 0.8, "heating to 298 K": -6.5}, "PBE0-D3(BJ)_entropy_at_298_K_J_per_mol_K": -161, "ωB97M-V_Gibbs_energy_at_1_bar_kJ_per_mol": {"298 K": 179, "500 K": 212, "700 K": 243}, "D3(BJ)_dispersion's_part_of_PBE0's_value_kJ_per_mol": -5.8}, "saddle_in_PBE0-D3(BJ)": {"imaginary_wavenumber_cm⁻¹": 824, "breaking": [{"bond": "F–H", "length_Å": 1.222, "order": 0.29}, {"bond": "Si–C", "length_Å": 2.092, "order": 0.42}], "forming": [{"bond": "C–H", "length_Å": 1.299, "order": 0.44}, {"bond": "Si–F", "length_Å": 2.001, "order": 0.26}], "moving_hydrogen's_intrinsic_charge_e": 0.35, "centre's_intrinsic_charge_e": 1.77, "atoms_Å": "Si 0.000 0.000 0.000; C 1.325 0.873 -1.364; H 1.866 0.562 -2.268; H 2.070 1.178 -0.635; H 0.686 1.705 -1.645; C 0.770 -2.334 1.233; O 0.616 -0.936 1.177; H 1.095 -2.587 2.242; H -0.169 -2.854 1.028; H 1.516 -2.681 0.517; C -2.284 -1.173 -0.980; O -1.569 -0.103 -0.412; H -3.341 -0.904 -0.968; H -1.973 -1.357 -2.009; H -2.153 -2.098 -0.413; C -0.738 1.707 1.907; O 0.019 1.470 0.744; H -0.432 1.044 2.721; H -1.807 1.568 1.720; H -0.569 2.740 2.216; F 0.407 -1.448 -1.320; H 0.944 -0.362 -1.489"}}, "rates": {"method": "Transition-state theory for this one path, with no tunnelling or recrossing, for a free precursor molecule in 100 Pa of the co-reactant. It's capped where the step or its reverse would outrun the collisions of hard spheres 5 Å across. Where the two bind by over about 90 kJ/mol, most of the precursor can be held as their complex, and reacts more slowly than this. It's the forward rate alone, in the high-pressure limit, so a small molecule at a reactor's pressure can be far slower, and a surface far faster. The rates aren't checked against measurements, and an error of 10 kJ/mol changes one 8-fold at 300 °C. The methods share their entropies, whose error can be tenfold too, and isn't in the spread.", "200 °C": {"log10_of_the_rate_per_s": {"ωB97M-V": -12.9, "PBE0-D3(BJ)": -12.5, "r²SCAN-D4": -11.0, "ωB97M(2)": -13.8, "CCSD(T)": -14.3}, "spread_across_methods_in_powers_of_ten": 3.3, "in_ωB97M-V": {"set_by": "the saddle", "ΔH_kJ_per_mol": 130, "log10_of_the_prefactor_of_exp(−ΔH/RT)_per_s": 1.5}}, "300 °C": {"log10_of_the_rate_per_s": {"ωB97M-V": -10.3, "PBE0-D3(BJ)": -10.0, "r²SCAN-D4": -8.7, "ωB97M(2)": -11.0, "CCSD(T)": -11.4}, "spread_across_methods_in_powers_of_ten": 2.7, "in_ωB97M-V": {"set_by": "the saddle", "ΔH_kJ_per_mol": 130, "log10_of_the_prefactor_of_exp(−ΔH/RT)_per_s": 1.6}}, "400 °C": {"log10_of_the_rate_per_s": {"ωB97M-V": -8.4, "PBE0-D3(BJ)": -8.2, "r²SCAN-D4": -7.1, "ωB97M(2)": -9.0, "CCSD(T)": -9.4}, "spread_across_methods_in_powers_of_ten": 2.3, "in_ωB97M-V": {"set_by": "the saddle", "ΔH_kJ_per_mol": 131, "log10_of_the_prefactor_of_exp(−ΔH/RT)_per_s": 1.7}}}, "species": [{"species": "SiMe(OMe)3", "name": "trimethoxy(methyl)silane", "formula": "C4H12O3Si", "spin": "singlet", "starts_relaxed": {"by the learned potential": 32, "by DFT, until clearly higher": 3}, "in_PBE0-D3(BJ)": {"bonds_to_the_centre": [{"ligand": "Me", "count": 1, "distances_Å": {"Si–C": 1.848}, "bond_order": 0.83, "relaxed_force_constant_N_per_m": 310, "ligand's_intrinsic_charge_e": -0.32}, {"ligand": "OMe", "count": 2, "distances_Å": {"Si–O": 1.631}, "bond_order": 0.77, "relaxed_force_constant_N_per_m": 478, "ligand's_intrinsic_charge_e": -0.46}, {"ligand": "OMe", "count": 1, "distances_Å": {"Si–O": 1.642}, "bond_order": 0.75, "relaxed_force_constant_N_per_m": 454, "ligand's_intrinsic_charge_e": -0.47}], "angles_degrees": {"C–Si–O": [107, 112, 114], "O–Si–O": [105, 108, 112]}, "centre's_charge_e": {"intrinsic": 1.7, "Bader": 3.17}, "dipole_moment_D": 1.15, "highest_filled_level_eV": -8.06, "orbital_gap_eV": 7.87, "zero_point_energy_kJ_per_mol": 434.5, "entropy_at_298_K_J_per_mol_K": 463, "strongest_harmonic_infrared_bands_[cm⁻¹,km/mol]": [[860, 162], [880, 150], [1147, 557], [1217, 284], [3018, 134]], "atoms_Å": "Si 0.000 0.000 0.000; C 1.064 1.033 -1.103; H 1.207 0.538 -2.064; H 2.045 1.200 -0.653; H 0.609 2.007 -1.292; C 1.672 -1.713 1.240; O 0.629 -1.469 0.326; H 1.789 -2.792 1.345; H 2.620 -1.298 0.883; H 1.450 -1.285 2.221; C -2.453 -1.039 -0.287; O -1.413 -0.225 -0.782; H -2.766 -0.725 0.714; H -3.304 -0.951 -0.962; H -2.144 -2.086 -0.242; C -0.746 2.000 1.637; O -0.221 0.706 1.466; H -1.716 2.111 1.141; H -0.067 2.764 1.244; H -0.882 2.178 2.704"}}, {"species": "HF", "name": "hydrogen fluoride", "formula": "HF", "smiles": "F", "spin": "singlet"}, {"species": "SiF(OMe)3", "name": "fluorotrimethoxysilane", "formula": "C3H9FO3Si", "spin": "singlet", "starts_relaxed": {"by the learned potential": 32, "by DFT, until clearly higher": 3}, "in_PBE0-D3(BJ)": {"bonds_to_the_centre": [{"ligand": "F", "count": 1, "distances_Å": {"Si–F": 1.598}, "bond_order": 0.64, "relaxed_force_constant_N_per_m": 505, "ligand's_intrinsic_charge_e": -0.57}, {"ligand": "OMe", "count": 3, "distances_Å": {"Si–O": 1.613}, "bond_order": 0.79, "relaxed_force_constant_N_per_m": 526, "ligand's_intrinsic_charge_e": -0.45}], "angles_degrees": {"F–Si–O": [109], "O–Si–O": [110]}, "centre's_charge_e": {"intrinsic": 1.91, "Bader": 3.29}, "dipole_moment_D": 0.15, "highest_filled_level_eV": -8.54, "orbital_gap_eV": 8.4, "zero_point_energy_kJ_per_mol": 346.8, "entropy_at_298_K_J_per_mol_K": 437, "strongest_harmonic_infrared_bands_[cm⁻¹,km/mol]": [[878, 216], [901, 181], [1158, 682], [1223, 409], [3034, 165]], "atoms_Å": "Si 0.000 0.000 0.000; F -0.356 -1.402 -0.677; C 0.289 -1.030 2.460; O -0.303 -0.095 1.581; H 1.371 -0.885 2.514; H -0.136 -0.876 3.451; H 0.083 -2.056 2.144; C -2.325 1.150 -0.683; O -0.912 1.147 -0.672; H -2.655 2.027 -1.241; H -2.723 1.208 0.333; H -2.719 0.255 -1.171; C 2.172 0.413 -1.519; O 1.562 0.315 -0.249; H 1.750 1.243 -2.092; H 3.235 0.594 -1.369; H 2.050 -0.512 -2.090"}}, {"species": "CH4", "name": "methane", "formula": "CH4", "smiles": "C", "spin": "singlet"}], "run_times": ["search over shapes, conformers and spins, with the learned potential OrbMol-v2, 4 runs (2 to 20 atoms): 10 to 45 s each on 4 vCPUs (AMD EPYC).", "PBE0-D3(BJ) relaxations and vibrations, in the DFT code, 2 runs (17 to 20 atoms): 55 to 64 s each on 8 vCPUs (AMD EPYC).", "single points in four functionals, with PBE0's charges and bond orders, in the DFT code, 3 runs (17 to 22 atoms): 45 to 64 s each on 8 vCPUs (AMD EPYC).", "PBE0-D3(BJ) relaxations and vibrations, in the DFT code, 2 runs (2 to 5 atoms): 4 to 7 s each on 4 vCPUs (AMD EPYC).", "single points in four functionals, with PBE0's charges and bond orders, in the DFT code, 2 runs (2 to 5 atoms): 9 to 14 s each on 4 vCPUs (AMD EPYC).", "CCSD(T) in a triple-zeta basis, and MP2 in a quadruple-zeta one, in the DFT code, 2 runs (17 to 20 atoms): 157 to 241 s each on 16 vCPUs (AMD EPYC).", "CCSD(T) in a triple-zeta basis, and MP2 in a quadruple-zeta one, in the DFT code, 2 runs (2 to 5 atoms): 3 to 5 s each on 4 vCPUs (AMD EPYC).", "search for the saddle point, with the learned potential OrbMol-v2 (22 atoms): 539 s on 4 vCPUs (AMD EPYC).", "PBE0-D3(BJ) saddle search and vibrations, in the DFT code (22 atoms): 90 s on 8 vCPUs (AMD EPYC).", "CCSD(T) in a triple-zeta basis, and MP2 in a quadruple-zeta one, in the DFT code (22 atoms): 250 s on 32 vCPUs (AMD EPYC)."]}